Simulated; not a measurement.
{"material": "amorphous SiO₂/largely crystalline HfO₂ with an oxide layer of 50% Al and 50% Tc", "family": "dipole layers between amorphous silica and largely crystalline hafnia", "design": {"dopant": "Tc", "codopant": "Al", "share": 50}, "added_cations_1e14_per_cm2": {"Al": 3.63, "Tc": 3.63}, "method": "Learned potentials made this structure. NEP89 quenched the two films, and PET-MAD relaxed them, and then, with every mass set to 25 u, melted the middle of the stack at 5000 K, held it at 3200 K for 4.5 ps, cooled it to 1400 K in 9 ps and then to 100 K, and relaxed it. r²SCAN at 500 eV (PAW, Γ point, dipole correction) then relaxed it for up to 12 steps, towards 0.12 eV/Å. Atoms tagged 0 stayed where the potentials put them, and those tagged 2 moved as one body. The undoped stacks' and crystalline oxides' values were calculated beforehand in the DFT code, with the same PAW files. A threshold shift is the vacuum step of a blank, which is the same stack with a layer of HfO₂, less this stack's. In trials with Tc alone, no chain of bonds joined the silica to the hafnia in 8 of 11 cells. The shift of such a cell is that of two separate faces with the oxide between them, and not of a bonded gate stack.", "check_against_measurements": "This method missed its check: for six elements, differences between mean shifts were 0.32 V off, where 0.25 was allowed and predicting no change gives 0.44. That supports a large change's direction, and not its size. The other quantities are unchecked. Measured with Al alone, in other stacks: +40 mV for each 10¹⁴/cm² (Suarez-Segovia et al., IEEE Electron Device Letters), and +0.12 V for 0.56 nm of its oxide (Zheng et al., IEEE Transactions on Electron Devices, 2022). No measured shift was compared for Tc.", "limits": "There is no silicon channel, gate metal or fixed charge, and the layer was put at the interface by hand. The potentials have no explicit long-range electrostatics. PET-MAD's energies favour large dipoles more than r²SCAN's do, so it probably exaggerates differences between layers. The slab's free faces can set its gap. The melt's height is fixed by an assumed volume for each oxide, which the added thickness mostly repeats.", "note": "This is one small glass. Its step scatters from glass to glass by 0.6 to 1.2 V, depending on the layer, so only the mean of many is a prediction. A state's shares are as the DFT code divides it among the atoms, and another division would give other shares.", "zero_of_the_shifts": "The blank only adds HfO₂ to HfO₂, which should shift nothing, yet its vacuum step lies 0.26 ± 0.05 V from that of the stack with no layer, for an unknown cause. So the zero of these shifts is unsure by about that much, and those from the blank were mostly more negative than the measured ones.", "r2SCAN": {"vacuum_step_hafnia_less_silica_eV": 0.699, "slab_gap_eV": 0.505, "highest_filled_state_shares": {"Si": 0.0, "O": 0.95, "Hf": 0.05, "Tc": 0.0, "Al": 0.0}, "lowest_empty_state_shares": {"Si": 0.01, "O": 0.5, "Hf": 0.0, "Tc": 0.49, "Al": 0.01}, "threshold_shift_V": -2.227, "largest_force_left_eV_per_angstrom": 0.097, "dopants": {"Al": {"effective_coordination_number": 3.86, "oxygen_bond_angstrom": 1.792, "share_of_its_oxygens_on_Si": 0.29, "share_of_its_oxygens_on_Hf": 0.43}, "Tc": {"effective_coordination_number": 3.83, "oxygen_bond_angstrom": 1.714, "share_of_its_oxygens_on_Si": 0.06, "share_of_its_oxygens_on_Hf": 0.31}}, "Si_O_Si_bridges": 46, "oxygens_on_one_Si": 4, "O_O_bonds": 0}, "structure_from_the_learned_potentials": {"cell_angstrom": [10.5, 10.5, 30.0], "elements": "Si O O O O O O O O O Si O Si O O Si Si Si O O O O Si O O O O O Si O O Si O O O Si Si O O O O O O O O Si O Si O O Si Si Si O Si Si Si Si O O Si O O Si O O O Si O O Si O O O Hf Hf Hf O O Hf Hf O O O O Hf O O O Hf O O Hf O O O Hf O O Hf Hf Hf O Hf O O O O Hf O Hf O O O Hf Hf O O O O Hf O Hf O Hf O O O O Hf O O O O O O O Hf O O O O Hf Hf Tc O O O O O Tc Tc Al O O O O O O Al O O Al O O Al O O O O O Tc", "tags": "1011111110001011000010010010010011111100010010001011111110001100110001112112111111112222111212121212212112212222211121222121221212221121112112221111111111111111111111111111", "positions_angstrom": [[6.973, 4.22, 11.238], [1.604, 3.578, 8.423], [9.094, 1.536, 9.437], [7.887, 2.092, 13.778], [8.1, 5.342, 11.487], [8.103, 9.687, 9.635], [7.281, 0.178, 11.967], [6.128, 4.566, 9.867], [5.546, 9.534, 10.383], [5.848, 6.997, 8.786], [1.526, 3.075, 6.89], [8.261, 9.441, 5.158], [8.049, 1.558, 12.316], [1.726, 1.472, 6.824], [9.934, 7.091, 11.648], [0.812, 6.778, 10.871], [8.939, 3.014, 5.805], [4.393, 4.19, 6.832], [9.164, 0.213, 7.282], [5.529, 4.785, 5.773], [3.902, 1.112, 10.327], [5.599, 0.946, 5.987], [9.341, 0.075, 5.664], [1.949, 1.391, 12.275], [7.541, 5.536, 7.343], [2.897, 3.779, 6.226], [4.314, 2.442, 12.615], [0.413, 10.182, 5.402], [8.28, 0.438, 8.602], [1.964, 6.724, 12.019], [4.138, 5.215, 8.065], [7.196, 8.347, 5.791], [0.916, 5.339, 10.164], [7.435, 8.029, 11.53], [0.724, 0.112, 9.959], [10.312, 1.349, 10.458], [1.489, 9.328, 9.269], [6.021, 4.43, 12.489], [1.435, 9.415, 7.642], [3.192, 10.084, 5.754], [8.231, 4.339, 5.101], [9.72, 1.071, 12.026], [5.116, 2.912, 7.527], [6.744, 0.899, 8.317], [8.483, 6.824, 9.444], [7.1, 5.345, 5.783], [7.702, 2.66, 6.828], [7.386, 6.855, 8.287], [2.989, 9.264, 9.861], [7.171, 6.848, 5.103], [1.447, 3.84, 9.98], [5.035, 5.683, 9.357], [3.214, 2.038, 11.506], [7.62, 2.729, 11.255], [4.292, 10.19, 9.61], [8.453, 6.846, 11.062], [7.074, 9.485, 10.889], [1.708, 10.411, 6.386], [7.702, 8.119, 7.32], [9.097, 1.572, 5.013], [4.838, 3.79, 13.371], [3.697, 4.998, 13.174], [4.488, 10.1, 7.983], [6.295, 1.896, 7.125], [0.885, 7.913, 9.727], [0.359, 2.835, 10.586], [5.653, 8.899, 5.808], [4.717, 10.113, 6.374], [10.487, 3.394, 6.316], [2.814, 3.456, 10.759], [3.522, 6.234, 12.144], [4.144, 6.1, 10.657], [4.707, 5.998, 24.987], [1.137, 6.028, 21.278], [5.089, 6.188, 19.604], [6.146, 9.501, 23.46], [10.479, 2.576, 19.706], [3.948, 7.838, 19.276], [1.047, 0.767, 19.452], [7.863, 0.803, 20.892], [2.496, 7.828, 20.832], [9.015, 2.517, 21.255], [6.38, 2.472, 21.358], [4.266, 4.274, 19.431], [2.265, 6.0, 24.936], [0.895, 2.5, 23.455], [9.958, 9.5, 24.987], [5.031, 0.751, 23.169], [3.646, 6.084, 21.071], [5.106, 2.456, 19.735], [10.107, 10.082, 17.394], [10.28, 7.75, 23.172], [5.137, 9.513, 19.675], [5.032, 7.749, 23.173], [3.71, 9.512, 21.127], [10.281, 4.251, 23.171], [10.444, 9.438, 19.21], [2.265, 2.5, 24.928], [6.535, 0.718, 19.293], [8.811, 4.248, 24.564], [6.148, 2.5, 23.465], [7.88, 4.192, 20.826], [9.958, 5.999, 24.987], [7.902, 7.803, 20.775], [6.446, 9.577, 21.32], [5.031, 4.248, 23.173], [2.307, 0.747, 22.973], [7.611, 4.161, 15.946], [0.896, 6.0, 23.461], [2.265, 9.503, 24.933], [3.559, 4.247, 24.561], [7.516, 2.502, 24.943], [7.559, 4.245, 22.98], [0.201, 5.586, 17.402], [2.649, 4.276, 20.867], [10.422, 6.031, 19.616], [7.559, 0.755, 22.98], [1.184, 2.524, 21.355], [7.558, 7.749, 22.979], [4.706, 9.499, 24.984], [3.559, 0.748, 24.558], [9.235, 7.664, 19.216], [6.145, 5.998, 23.463], [5.786, 0.832, 15.137], [3.56, 7.748, 24.562], [7.516, 9.503, 24.933], [6.394, 5.818, 21.132], [2.309, 4.251, 22.974], [1.215, 7.799, 19.258], [8.81, 7.749, 24.563], [9.959, 2.498, 24.984], [10.28, 0.749, 23.169], [6.443, 7.837, 19.42], [1.353, 4.193, 19.343], [4.706, 2.497, 24.987], [3.651, 2.494, 21.158], [1.177, 9.474, 21.302], [2.493, 0.723, 20.868], [7.516, 6.001, 24.935], [6.947, 3.373, 19.101], [8.921, 6.023, 21.086], [2.308, 7.749, 22.978], [0.896, 9.5, 23.459], [8.812, 0.749, 24.563], [6.89, 5.748, 16.279], [4.034, 7.648, 12.878], [5.434, 3.387, 14.792], [6.135, 6.388, 14.919], [1.442, 9.485, 13.239], [8.138, 6.778, 16.688], [2.761, 8.511, 13.913], [0.822, 4.132, 16.685], [9.84, 1.018, 16.432], [2.498, 4.135, 16.673], [3.724, 9.551, 14.796], [8.066, 1.669, 16.507], [8.976, 9.628, 20.722], [0.142, 2.547, 17.324], [8.926, 1.34, 19.083], [7.013, 2.547, 15.21], [5.753, 5.719, 17.611], [0.036, 0.972, 14.832], [0.703, 0.718, 13.305], [5.512, 2.106, 17.46], [5.045, 9.785, 17.383], [7.496, 1.903, 18.188], [0.346, 4.17, 15.081], [3.956, 0.768, 19.341], [3.177, 1.142, 16.241], [2.12, 7.408, 14.983], [9.335, 4.284, 19.376], [4.786, 0.775, 16.535]]}, "structure_after_r2SCAN": {"cell_angstrom": [10.5, 10.5, 30.0], "elements": "Si O O O O O O O O O Si O Si O O Si Si Si O O O O Si O O O O O Si O O Si O O O Si Si O O O O O O O O Si O Si O O Si Si Si O Si Si Si Si O O Si O O Si O O O Si O O Si O O O Hf Hf Hf O O Hf Hf O O O O Hf O O O Hf O O Hf O O O Hf O O Hf Hf Hf O Hf O O O O Hf O Hf O O O Hf Hf O O O O Hf O Hf O Hf O O O O Hf O O O O O O O Hf O O O O Hf Hf Tc O O O O O Tc Tc Al O O O O O O Al O O Al O O Al O O O O O Tc", "tags": "1011111110001011000010010010010011111100010010001011111110001100110001112112111111112222111212121212212112212222211121222121221212221121112112221111111111111111111111111111", "positions_angstrom": [[6.958, 4.198, 11.155], [1.604, 3.578, 8.423], [9.101, 1.577, 9.369], [7.87, 2.205, 13.651], [8.071, 5.323, 11.462], [8.119, 9.699, 9.64], [7.286, 0.183, 11.952], [6.136, 4.57, 9.782], [5.553, 9.53, 10.37], [5.848, 6.997, 8.786], [1.526, 3.075, 6.89], [8.261, 9.441, 5.158], [8.041, 1.585, 12.24], [1.726, 1.472, 6.824], [9.918, 7.061, 11.646], [0.794, 6.81, 10.854], [8.939, 3.014, 5.805], [4.393, 4.19, 6.832], [9.164, 0.213, 7.282], [5.529, 4.785, 5.773], [3.976, 1.166, 10.281], [5.599, 0.946, 5.987], [9.341, 0.075, 5.664], [1.942, 1.355, 12.1], [7.541, 5.536, 7.343], [2.897, 3.779, 6.226], [4.235, 2.462, 12.637], [0.413, 10.182, 5.402], [8.28, 0.438, 8.602], [1.959, 6.772, 11.983], [4.138, 5.215, 8.065], [7.196, 8.347, 5.791], [0.939, 5.396, 10.108], [7.427, 8.024, 11.515], [0.727, 0.189, 9.872], [10.313, 1.411, 10.4], [1.488, 9.375, 9.269], [5.939, 4.401, 12.337], [1.435, 9.415, 7.642], [3.192, 10.084, 5.754], [8.231, 4.339, 5.101], [9.706, 1.09, 11.936], [5.116, 2.912, 7.527], [6.744, 0.899, 8.317], [8.484, 6.822, 9.441], [7.1, 5.345, 5.783], [7.702, 2.66, 6.828], [7.386, 6.855, 8.287], [2.982, 9.324, 9.874], [7.171, 6.848, 5.103], [1.44, 3.883, 9.97], [5.03, 5.692, 9.35], [3.23, 2.064, 11.45], [7.597, 2.71, 11.129], [4.309, 10.213, 9.608], [8.435, 6.829, 11.063], [7.078, 9.486, 10.888], [1.708, 10.411, 6.386], [7.702, 8.119, 7.32], [9.097, 1.572, 5.013], [4.814, 3.826, 13.322], [3.682, 5.041, 13.142], [4.488, 10.1, 7.983], [6.295, 1.896, 7.125], [0.854, 7.987, 9.759], [0.318, 2.912, 10.564], [5.653, 8.899, 5.808], [4.717, 10.113, 6.374], [10.487, 3.394, 6.316], [2.814, 3.487, 10.721], [3.521, 6.284, 12.134], [4.157, 6.146, 10.65], [5.013, 6.261, 24.661], [1.452, 6.274, 20.944], [5.376, 6.442, 19.313], [6.452, 9.764, 23.135], [10.768, 2.837, 19.385], [4.241, 8.085, 18.986], [1.331, 1.028, 19.121], [8.166, 1.057, 20.596], [2.797, 8.077, 20.515], [9.318, 2.771, 20.932], [6.683, 2.742, 21.031], [4.54, 4.543, 19.108], [2.571, 6.263, 24.61], [1.202, 2.763, 23.129], [10.264, 9.763, 24.661], [5.337, 1.014, 22.843], [3.96, 6.339, 20.775], [5.384, 2.736, 19.426], [10.342, 10.277, 17.129], [10.586, 8.013, 22.847], [5.441, 9.755, 19.387], [5.338, 8.012, 22.848], [4.006, 9.802, 20.798], [10.587, 4.514, 22.845], [10.746, 9.655, 18.936], [2.571, 2.764, 24.603], [6.81, 0.985, 19.007], [9.118, 4.512, 24.238], [6.455, 2.763, 23.14], [8.179, 4.453, 20.521], [10.264, 6.262, 24.661], [8.194, 8.048, 20.463], [6.761, 9.829, 21.0], [5.337, 4.512, 22.847], [2.613, 1.011, 22.648], [7.779, 4.43, 15.603], [1.203, 6.264, 23.135], [2.572, 9.767, 24.608], [3.865, 4.511, 24.236], [7.822, 2.766, 24.617], [7.865, 4.508, 22.654], [0.442, 5.815, 17.051], [2.932, 4.539, 20.543], [10.707, 6.277, 19.306], [7.865, 1.018, 22.654], [1.49, 2.794, 21.017], [7.864, 8.013, 22.653], [5.012, 9.762, 24.659], [3.865, 1.011, 24.233], [9.518, 7.904, 18.902], [6.452, 6.262, 23.137], [5.72, 0.905, 14.968], [3.866, 8.011, 24.237], [7.822, 9.766, 24.608], [6.709, 6.089, 20.808], [2.615, 4.514, 22.649], [1.517, 8.023, 18.934], [9.117, 8.012, 24.237], [10.266, 2.762, 24.658], [10.586, 1.012, 22.843], [6.733, 8.09, 19.102], [1.639, 4.451, 18.996], [5.013, 2.76, 24.662], [3.945, 2.742, 20.829], [1.476, 9.73, 20.952], [2.776, 0.99, 20.532], [7.822, 6.264, 24.61], [7.215, 3.673, 18.782], [9.236, 6.277, 20.782], [2.615, 8.012, 22.653], [1.202, 9.763, 23.133], [9.118, 1.012, 24.238], [7.051, 6.029, 15.864], [3.955, 7.704, 12.925], [5.492, 3.506, 14.712], [6.197, 6.524, 14.499], [1.331, 9.477, 13.113], [8.294, 7.115, 16.114], [2.555, 8.453, 13.889], [1.067, 4.366, 16.34], [10.006, 1.251, 16.28], [2.742, 4.376, 16.316], [3.367, 9.427, 14.95], [8.245, 1.902, 16.27], [9.274, 9.884, 20.407], [0.378, 2.805, 17.017], [9.202, 1.622, 18.748], [7.113, 2.776, 15.113], [5.99, 6.036, 17.243], [0.134, 1.177, 14.66], [0.712, 0.754, 13.168], [5.786, 2.375, 17.152], [5.26, 9.908, 17.156], [7.735, 2.175, 17.939], [0.577, 4.37, 14.736], [4.244, 1.042, 18.937], [3.276, 1.24, 16.217], [1.807, 7.279, 14.788], [9.615, 4.54, 19.053], [4.908, 0.955, 16.464]]}, "run_times": ["melt and quench of 2 cells with the learned potential PET-MAD, 64 runs (172 atoms): 3,551 to 6,414 s each on 4 vCPUs (AMD EPYC, Intel Xeon).", "r²SCAN relaxation, 128 runs (172 atoms): 168 to 1,793 s each on 16 vCPUs (AMD EPYC, Intel Xeon).", "HSE06 single point, 2 runs (172 atoms): 1,101 to 1,253 s each on 16 vCPUs (AMD EPYC, Intel Xeon)."]}